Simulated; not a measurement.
{"formula": "Rb2TiCl4F2", "space_group": "C2/m", "property": "electric field gradients and quadrupole couplings", "method": {"name": "r²SCAN+rVV10", "program": "dft", "known_error": "In our tests on 74 crystals, 83 quadrupole couplings of various elements lay typically 10% from the measured ones, and within 25% four times in five, though small ones can be far off."}, "notes": ["The gradients are for atoms at rest. Vzz is the tensor's principal value of largest size. A coupling is the size of eQVzz/h, for the isotope's tabulated quadrupole moment Q (Stone, IAEA, INDC(NDS)-0833, 2021). A site's number counts its element's sites in the structure's order.", "The remaining notes are on the crystal's structure and ground state.", "The gap of a halide in r²SCAN+rVV10 is typically 25 to 35% too narrow, by our tests."], "values": {"sites": {"Rb": {"Vzz_1e21_V_per_m2": -0.56, "asymmetry": 0.12, "isotope": "87Rb", "quadrupole_coupling_size_MHz": 1.79, "highest_NQR_line_MHz": 0.899}, "Ti": {"Vzz_1e21_V_per_m2": -8.96, "asymmetry": 0.08, "isotope": "49Ti", "quadrupole_coupling_size_MHz": 53.5, "highest_NQR_line_MHz": 11.5}, "Cl1": {"Vzz_1e21_V_per_m2": 7.67, "asymmetry": 0.15, "Vzz_axis": "along b (towards a neighbouring Ti)", "isotope": "35Cl", "quadrupole_coupling_size_MHz": 15.2, "highest_NQR_line_MHz": 7.6}, "Cl2": {"Vzz_1e21_V_per_m2": 7.68, "asymmetry": 0.3, "Vzz_axis": "towards a neighbouring Ti", "isotope": "35Cl", "quadrupole_coupling_size_MHz": 15.2, "highest_NQR_line_MHz": 7.69}, "F": {"Vzz_1e21_V_per_m2": 3.02, "asymmetry": 0.17}}}, "structure": {"cell": {"a": 9.174, "b": 9.836, "c": 6.676, "beta": 132.98}, "sites": [["Rb", "4g", 0, 0.2153, 0], ["Ti", "2c", 0, 0, 0.5], ["Cl", "4h", 0, 0.2413, 0.5], ["Cl", "4i", 0.2847, 0, 0.9747], ["F", "4i", 0.1535, 0, 0.4156]], "relaxed_in": "r²SCAN+rVV10", "starting_structure": "a calculated one, made by putting other elements into a structure from the Materials Project or the Crystallography Open Database and relaxing it with the learned potential PET-OMat"}, "ground_state": {"method": "r²SCAN+rVV10", "program": "dft", "energy_above_hull_meV_per_atom": 19, "magnetic_order": "none"}, "notes_on_the_results": {"notes": ["By Löwdin's projections, Cl1's p orbital along the axis of Vzz holds 1.74 electrons, and the two across it 1.90 each on average; Cl2's p orbital along the axis of Vzz holds 1.74 electrons, and the two across it 1.89 each on average. These counts move charge from anions to cations, so they compare only between sites with like neighbours, and to about 0.03 electron. In our tests an imbalance of under 0.2 electron followed the gradient poorly."]}, "run_times": {"this_property": ["r²SCAN+rVV10 single point with electric field gradients (9 atoms, 192 k-points): 33 s on 4 vCPUs (Intel Xeon).", "r²SCAN+rVV10 single point (9 atoms, 192 k-points): 26 s on 4 vCPUs (Intel Xeon).", "Together these used 3.9 vCPU-minutes."]}}